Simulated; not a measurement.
{"formula": "ZrO", "space_group": "P-62m", "property": "surface energy and work function", "of": {"face": "(1 1 -2 0)", "terminations": ["2 O, with O at 0.57 Å beneath it as cut", "3 Zr, with O at 0.50 Å beneath it as cut"]}, "method": {"name": "r²SCAN on a slab", "program": "dft", "known_error": "In our r²SCAN tests, work functions were 0.2 eV too low on average and up to 0.7 (37 faces of 16 crystals), and five elements' mean surface energies within 21% of measurement; compounds' are untested."}, "notes": ["The surface stress is rough: in our test on one face of a metal, it went from 0.8 to 1.9 N/m with the mesh and the thickness.", "The cut breaks 17.1 Zr–O (2.14 to 2.26 Å) and 6.8 Zr–Zr (3.05 Å) bonds per nm², for the two new faces together.", "The slab's two sides differ, so its energy and stress are their means, and any pair of numbers is in the order of the terminations.", "The slab is bare and stoichiometric. A learned potential (PET-OMat) chose its cut and starting positions, from which r²SCAN relaxed it, with its middle held. A reconstruction may have been missed, and no other thickness was tried."], "caution": "The crystal's structure or ground state is in some doubt; see the notes after the results.", "values": {"mean_surface_energy_J_per_m2": 1.77, "work_function_eV": [3.53, 3.78], "mean_tensile_surface_stress_averaged_over_directions_N_per_m": 3.5, "outer_atoms_move_out_from_slab_middle_A": [{"O": -0.15}, {"Zr": {"least": -0.1, "greatest": 0.03}}]}, "structure": {"cell": {"a": 5.285, "c": 3.192}, "sites": [["Zr", "1a", 0, 0, 0], ["Zr", "2d", "1/3", "2/3", 0.5], ["O", "3f", 0.4057, 0, 0]], "relaxed_in": "r²SCAN", "starting_structure": "a calculated one from the Materials Cloud three-dimensional crystals database, as copied in the data set Massive Atomic Diversity", "slab": {"atoms": 30, "thickness_A": 13.2, "surface_cell": {"a": 3.19, "b": 9.15, "gamma": 90.0}}}, "ground_state": {"method": "r²SCAN", "program": "dft", "energy_above_hull_meV_per_atom": 0, "magnetic_order": "none"}, "notes_on_the_results": {"notes": ["The remaining notes are on the crystal's structure and ground state.", "The ground state's bands, in r²SCAN, touch or overlap only slightly, and that functional can close a real gap."]}, "run_times": {"this_property": ["The learned potential PET-OMat, screening and relaxations of candidate slabs, 3 runs (at most 112 atoms): from 37 s (1 face) to 3.2 min (11 faces) on 16 vCPUs (AMD EPYC), summing to 4.7 min.", "r²SCAN relaxation in a fixed cell, 3 runs (cell with vacuum, 6 steps): from 62 s (18 atoms, 84 k-points) to 2.5 min (30 atoms, 49 k-points) on 16 vCPUs (AMD EPYC), summing to 5.8 min.", "r²SCAN single point, 3 runs (cell with vacuum): from 38 s (30 atoms, 121 k-points) to 1.7 min (30 atoms, 102 k-points) on 16 vCPUs, summing to 3.0 min.", "r²SCAN single point, 3 runs (6 atoms): from 33 s (3,025 k-points) to 44 s (2,805 k-points) on 4 vCPUs (AMD EPYC), summing to 1.9 min.", "Together these used 3.7 vCPU-hours.", "These runs were for 3 cuts of its faces together."]}}